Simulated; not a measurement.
{"formula": "Ca2Fe2O7", "space_group": "Fd-3m", "property": "relaxed structure and formation energy", "method": {"name": "r²SCAN+U (U = 2.5 eV on Fe)", "program": "dft", "known_error": "On oxides and halides with a U in our tests, it missed measured formation enthalpies by 0.03 eV per atom and volumes by 1% on average. Its competing phases and elements may have used any of our builds. Put on one zero, their energies agreed within 0.13 meV per atom in nine of ten, but about one magnetic run in fifty ended in another state."}, "notes": ["A learned potential took the relaxation's first steps, and DFT finished it. No distortion of lower symmetry was looked for, except any that an order of spins or orbitals brings, so the crystal may be unstable against one.", "The hull is built from a list of measured and predicted phases of these elements, in the same method. Most of those were relaxed by a learned potential and then loosely by DFT, which in a few left the potential's cell as it was.", "The energies of the metals with a U, and of O₂, F₂ and Cl₂, each have a shift that is fitted to measured formation enthalpies.", "A label such as O1 counts that element's sites, in the structure's order.", "The formation energy is relative to fcc Ca, Fe's fitted energy and O₂'s fitted energy.", "r²SCAN+U can choose the wrong magnetic order, or give one to a crystal that really has none."], "caution": "Some of these results are doubtful; see the notes after them.", "structure": {"origin_choice": 2, "cell": {"a": 9.927}, "sites": [["Ca", "16c", 0, 0, 0], ["Fe", "16d", 0.5, 0.5, 0.5], ["O", "8a", 0.125, 0.125, 0.125], ["O", "48f", 0.4306, 0.125, 0.125]], "relaxed_in": "r²SCAN+U (U = 2.5 eV on Fe)", "before_relaxation": {"source": "a guess, made by putting other elements into another crystal's structure, and relaxing or resizing it with learned potentials", "space_group": "Fd-3m", "origin_choice": 2, "cell": {"a": 9.862}, "sites": [["Ca", "16c", 0, 0, 0], ["Fe", "16d", 0.5, 0.5, 0.5], ["O", "8a", 0.125, 0.125, 0.125], ["O", "48f", 0.4323, 0.125, 0.125]]}}, "values": {"formation_energy_eV_per_atom": -1.882, "energy_above_hull_meV_per_atom": 145, "band_gap_eV": 0.0, "states_at_fermi_level_per_eV_per_atom": 0.13, "unenhanced_sommerfeld_coefficient_mJ_per_K2_per_mol_of_atoms": 0.31, "density_g_per_cm3": 4.13, "volume_Å3_per_atom": 11.12, "magnetic_order": "ferromagnetic", "kind_of_order_is_decided_in_this_method": true, "net_moment_μB_per_formula_unit": 6.0, "dimensions_of_bonding": 3, "is_polar": false, "nearest_neighbours_Å": {"Fe–O": 1.89, "Ca–O": 2.15}, "neighbours": {"Ca": "8 O (2 at 2.15 and 6 at 2.51 Å, the nearest two 180° apart)", "Fe": "6 O at 1.89 Å [FeO₆ octahedron]", "O1": "4 Ca at 2.15 Å", "O2": "2 Fe at 1.89 Å (137° apart) and 2 Ca at 2.51 Å"}, "shortest_distances_of_other_pairs_Å": {"Ca–Ca": 3.51, "Ca–Fe": 3.51, "Fe–Fe": 3.51}, "lowest_mixture_of_other_formulas": [{"formula": "CaFeO3", "space_group": "Pnma", "share_of_atoms": 0.909, "formation_energy_eV_per_atom": -2.231, "structure_is_from": "the Materials Project"}, {"formula": "O2", "share_of_atoms": 0.091}], "energy_above_that_mixture_meV_per_atom": 145}, "notes_on_the_results": {"notes": ["The states at the Fermi level are averaged over about 0.1 eV. Its bands overlap so little that this average may be what gives it most of them, so they and the Sommerfeld coefficient are only rough.", "Through its 8 O, Ca shares edges with 6 Ca and 6 Fe. Through its 6 O, Fe shares edges with 6 Ca, and corners with 6 Fe (Fe–O–Fe 137°).", "Another structure of this formula, one built by analogy with a form of Ca₂Os₂O₇, in space group Imma, lies 10 meV per atom below the crystal. That structure has a formation energy of −1.893 eV per atom and 11.0 Å³ per atom, and is listed with 22 atoms in its primitive cell. On its own mesh of k-points, that structure's gap is zero in r²SCAN+U (a full calculation may find another magnetic order, and a gap that differs by about 1 eV).", "The relaxed crystal is itself among the listed phases, one built by analogy with a form of Ca₂Ru₂O₇.", "Occupations of the d shells' natural orbitals, out of 1 for each spin, with U = 2.5 eV on Fe: Fe, majority 0.99 × 3, 0.76 × 2 and minority 0.38 × 2, 0.20 × 2, 0.15.", "The electrons with a U may settle in several states, and this is the lowest that a search found in this cell.", "It has no gap, as the valence and conduction bands overlap, by at least 0.11 eV.", "The crystal comes out as a metal with its U, which suits insulators: a U favours moments, and an order of charges or orbitals that would open a gap can be missed."]}, "run_times": {"relaxation_and_ground_state": ["The learned potential PET-OMat, first guess at the structure, which DFT may not use (22 atoms): 17 s on 4 vCPUs (Intel Xeon).", "r²SCAN+U single point, 15 runs (22 atoms, spin-polarised): from 9 s (3×3×3 k-mesh, light settings) to 42 s (4×4×4 k-mesh) on 4 vCPUs (AMD EPYC), summing to 4.9 min.", "r²SCAN+U single point, 9 runs (spin-polarised): from 12 s (22 atoms, 7×7×7 k-mesh) to 1.9 min (44 atoms, 256 k-points) on 16 vCPUs (AMD EPYC), summing to 5.4 min.", "r²SCAN+U search for the lowest filling of the orbitals, 2 runs (22 atoms, 2×2×2 k-mesh, spin-polarised, light settings): 10 to 11 s each on 4 vCPUs (AMD EPYC).", "r²SCAN+U relaxation, 4 runs (spin-polarised): from 17 s (22 atoms, 6×6×6 k-mesh, 5 steps) to 1.9 min (44 atoms, 108 k-points, 5 steps) on 16 vCPUs (AMD EPYC), summing to 3.6 min.", "r²SCAN+U single point (22 atoms, 5×5×5 k-mesh, light settings): 13 s on 4 vCPUs (AMD EPYC).", "r²SCAN+U single point with band energies, 5 runs (22 atoms, 8×8×8 k-mesh, spin-polarised): from 14 s (bands at 9 k-points) to 37 s (bands at 134 k-points) on 16 vCPUs (AMD EPYC), summing to 1.8 min.", "Together these used 3.3 vCPU-hours."]}}